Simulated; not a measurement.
{"formula": "CsRb2NbTe4", "space_group": "I-42m", "property": "effective masses", "method": {"name": "r²SCAN+rVV10 without spin–orbit coupling or phonons, as the bare bands' conductivity masses, averaged over each edge's carriers at 300 K", "program": "The DFT code and BoltzTraP2 26.3.1", "known_error": "In our tests against HSE06 with spin–orbit coupling, r²SCAN's mean masses were 8% off for the electrons of 12 semiconductors and 13% off for the holes of nine, which were mostly too light."}, "notes": ["A carrier's mass is the harmonic mean over directions.", "The distance to the next band is the least at one k-point, among the states within 0.1 eV of the edge.", "Spin–orbit coupling on its heavy atoms can change the masses markedly.", "Coordinates of k are in the reciprocal axes of the conventional cell.", "The remaining notes are on the crystal's structure and ground state.", "The gap in r²SCAN+rVV10 is typically 20 to 30% too narrow, by our tests.", "With spin–orbit coupling a gap in r²SCAN+rVV10 is usually too narrow, so it needn't be nearer the real one than the gap without."], "values": {"electron_mass_mₑ": 0.91, "electron_masses_by_direction_mₑ": {"in the ab plane": 1.1, "along c": 0.69}, "electron_density_of_states_mass_mₑ": 0.94, "effective_density_of_conduction_states_at_300_K_per_cm3": 2.3e+19, "conduction_bottom_at": "zone-boundary point k = (0, 0, 1)", "distance_to_the_next_conduction_band_eV": 0.02, "hole_mass_mₑ": 1.1, "hole_masses_by_direction_mₑ": {"in the ab plane": 1.1, "along c": 1.0}, "hole_density_of_states_mass_mₑ": 0.98, "effective_density_of_valence_states_at_300_K_per_cm3": 2.4e+19, "valence_top_at": "zone-boundary point k = (0, 0, 1)", "distance_to_the_next_valence_band_eV": 0.07}, "structure": {"cell": {"a": 8.726, "c": 9.103}, "sites": [["Cs", "2a", 0, 0, 0], ["Rb", "4c", 0, 0.5, 0], ["Nb", "2b", 0, 0, 0.5], ["Te", "8i", 0.174, 0.174, 0.3331]], "relaxed_in": "r²SCAN+rVV10", "starting_structure": "a calculated one from the Open Quantum Materials Database"}, "ground_state": {"method": "r²SCAN+rVV10", "program": "dft", "energy_above_hull_meV_per_atom": 49, "magnetic_order": "none"}, "run_times": {"this_property": ["r²SCAN+rVV10 single point with band energies (8 atoms, 3×3×3 k-mesh, bands at 27 k-points): 20 s on 4 vCPUs (Intel Xeon).", "r²SCAN+rVV10 single point with band energies, 4 runs (8 atoms, 3×3×3 k-mesh): from 12 s (bands at 320 k-points) to 19 s (bands at 85 k-points) on 16 vCPUs, summing to 62 s.", "BoltzTraP2, band interpolation and Boltzmann transport (8 atoms, 5 bands, 159 irreducible k-points): 3 s on 4 vCPUs (AMD EPYC).", "Together these used 18 vCPU-minutes."]}}